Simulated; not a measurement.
{"formula": "NiSiAsP2", "space_group": "Cm", "property": "plasma frequency and Fermi velocity", "method": {"name": "r²SCAN", "program": "The DFT code and BoltzTraP2 26.3.1", "known_error": "In our tests on 28 metals, its plasma frequencies missed the measured ones by 13% in the median and were mostly too high, most of all in the magnets Fe and FeSn, at 1.7 and 2.6 times the measured."}, "notes": ["BoltzTraP2 interpolated the bands from 694 irreducible k-points. The sums over the Fermi surface are at 300 K, without spin–orbit coupling. The plasma frequency is Drude's, unscreened. All electrons are taken to have one mean free path λ, which isn't calculated. Correlations that make electrons heavier are left out."], "values": {"plasma_frequency_eV": 4.24, "rms_fermi_velocity_1e5_m_per_s": 6.05, "resistivity_times_mean_free_path_1e-16_ohm_m2": 17.7, "lowest_plasma_frequency_eV": 3.84, "highest_plasma_frequency_eV": 4.88, "resistivity_times_mean_free_path_along_best_axis_1e-16_ohm_m2": 13.5, "resistivity_times_mean_free_path_along_worst_axis_1e-16_ohm_m2": 21.4}, "structure": {"cell": {"a": 10.028, "b": 3.595, "c": 4.828, "beta": 110.58}, "sites": [["Ni", "2a", 0, 0, 0], ["Si", "2a", 0.2181, 0, 0.3515], ["As", "2a", 0.4381, 0, 0.2663], ["P", "2a", 0.5679, 0, 0.7799], ["P", "2a", 0.7692, 0, 0.6754]], "relaxed_in": "r²SCAN", "starting_structure": "a calculated one from the Alexandria database"}, "ground_state": {"method": "r²SCAN", "program": "dft", "energy_above_hull_meV_per_atom": 80, "magnetic_order": "none"}, "notes_on_the_results": {"notes": ["The plasma frequency is 4.88 eV at 21° from [10−1], 3.93 along b and 3.84 at 19° from [101], with a root mean square of 4.24. On their own k-mesh, these sums have 0.31 states per eV and atom at the Fermi level.", "The resistivity times λ is 13.5 × 10⁻¹⁶ Ω m² at 21° from [10−1], 20.6 along b and 21.4 at 20° from [101], with a harmonic mean of 17.7."]}, "run_times": {"this_property": ["r²SCAN single point with band energies, 2 runs (5 atoms, 600 k-points): 24 s (bands at 282 k-points) and 42 s (bands at 320 k-points) on 4 vCPUs (Intel Xeon).", "r²SCAN single point with band energies (5 atoms, 600 k-points, bands at 694 k-points): 14 s on 16 vCPUs (Intel Xeon).", "BoltzTraP2, band interpolation and Boltzmann transport, 2 runs (5 atoms, 3 bands): 5 s (282 irreducible k-points) and 5 s (694 irreducible k-points) on 4 vCPUs (AMD EPYC).", "Together these used 8.8 vCPU-minutes."]}}